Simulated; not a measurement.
{"formula": "GdScS3", "space_group": "Pnma", "property": "the band gap in LAK, TASK, mTASK or HLE17, semilocal stand-ins for a hybrid", "method": {"name": "a meta-GGA made for gaps, starting from the crystal as relaxed in r²SCAN", "program": "VASP 6.6.1", "settings": {"functional": "mTASK"}, "in_general": "Each meta-GGA is self-consistent on the ground state's structure and magnetic order, without spin–orbit coupling. Against measured gaps, our mean signed errors for s–p semiconductors and for insulators over 4.5 eV were: TASK +0.1 and −0.5 eV, mTASK +0.4 and +0.5, LAK −0.2 and −2.4, HLE17 −0.3 and −1.7, and r²SCAN −0.6 and −2.5. All were low for oxides with empty d shells, and TASK averaged −0.7 in oxides and fluorides. VASP gives the levels, and our own scripts find the band edges. Any check in GPAW calls Libxc through a wrapper of our own for LAK and HLE17, and makes some of its PAW files afresh."}, "structure": {"cell": {"a": 7.055, "b": 9.525, "c": 6.418}, "sites": [["Gd", "4c", 0.0993, 0.25, 0.4611], ["Sc", "4a", 0, 0, 0], ["S", "4c", 0.4549, 0.25, 0.6396], ["S", "8d", 0.1855, 0.5681, 0.6769]], "relaxed_in": "r²SCAN", "starting_structure": "a measured one from the Crystallography Open Database"}, "values": {"band_gap_in_mTASK_in_eV": null, "excess_of_the_least_direct_gap_over_the_band_gap_in_mTASK_in_eV": null}, "notes_on_the_results": {"notes": ["Band gap in mTASK, by VASP, on the structure and in the magnetic order that r²SCAN gave: not settled, since the electrons did not reach self-consistency. VASP's last run ended with a residual of 0.0302 in the density, where under 0.02 is needed."]}, "run_times": {"this_calculation": ["VASP, mTASK ground state and band-edge search, including its r²SCAN start, with its SCF unconverged, 2 runs (20 atoms, 24 k-points, spin-polarised): 65 min to 1.8 h each on 16 vCPUs (AMD EPYC)."]}}